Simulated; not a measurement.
{"material": "amorphous ScSmO₃ on GaN", "family": "amorphous insulators on GaN and silicon carbide", "design": {"channel": "GaN", "host": "Sc", "guest": "Sm", "share": 0.5, "nitrogen": 0}, "what": "one cell of amorphous ScSmO₃", "formula": "Sc20Sm20O60", "method": "Quenched from the melt with the learned potential PET-MAD, which also gave the vibrations, and relaxed with its cell in r²SCAN (our DFT code). The gap with vibrations is from one snapshot, so its difference from the gap at rest is noisy. A gap is at Γ. It passes over one filled level for every 20 anions, and up to as many empty ones that are spread over fewer than ten atoms. The optical permittivity is from r²SCAN in VASP.", "check_against_measurements": {"summary": "Barriers for holes were compared with 18 photoemission values from three groups, mostly of simple oxides on GaN. A change of insulator within one group's values was 0.63 eV off, against 1.03 eV for predicting no change, but among the metal oxides alone it was hardly better than predicting no change. Barriers for electrons failed the same check (1.6 eV off, no better than no change), and oxynitrides, the interface's own dipole and the other properties are unchecked.", "properties": {"barrier for holes": {"bar": "missed, with an error in a change of 0.63 eV, where 0.5 was allowed and predicting no change gives 1.03", "least_change_taken_as_resolved": "0.65 eV"}}, "failed": {"barrier for electrons": "an error in a change of 1.63 eV, against a bar of 0.50 and 1.60 for predicting no change"}}, "known_limit": "Against 12 measured cases on GaN and SiC, ten of this method's conduction edges were within about 0.8 eV, as often high as low. MgO's was about 3 eV too low, and that of an oxide of Al and Ti 1.5 eV too high. So a change in the barrier for electrons between insulators was no better than predicting none. Where our DFT code holds a lanthanide's 4f shell in the core, it uses pslibrary's PAW files with an added f projector. That projector was set by agreement with VASP, so a repeat in VASP isn't wholly independent.", "caveats": ["The learned potential treated Sm as Y. DFT has Sm with its 4f shell in the core, so the edges leave out any 4f levels.", "By our own rule, a cell is partly crystallised if its cations' strongest Bragg peak is over half a perfect crystal's. Glassy ones have 0.15 to 0.4 of it, and some lie between.", "The hybrid's gaps of these glasses can miss those of real films by about 2 eV either way. Silica's is 9.9 eV against a measured 8.9 (Afanas'ev and Stesmans, 2000), and MgO's barriers on GaN are 2.3 eV for holes and 0.1 for electrons, against a measured 1.2 and 2.8 (Supardan and colleagues, 2019)."], "quench_ps": 13.8, "partly_crystallised": false, "density_g_cm3": 5.574, "optical_permittivity_zz": 4.112, "gap_ev": {"r2scan": 3.921, "hse06": 4.938, "dielectric_dependent_pbe0": 5.622, "dielectric_dependent_pbe0_with_vibrations": 4.949}, "cations": {"Sc": {"anions_around": 5.65, "median_bond_angstrom": 2.085}, "Sm": {"anions_around": 6.25, "median_bond_angstrom": 2.369}}, "largest_force_left_ev_angstrom": 0.034, "structure_from_learned_potential": {"lattice_angstrom": [[11.144, 0.0, 0.0], [0.0, 11.144, 0.0], [0.0, 0.0, 11.144]], "sites_fractional": [["Sc", 0.6276, 0.3347, 0.5495], ["Sc", 0.821, 0.5725, 0.0765], ["Sc", 0.882, 0.3556, 0.3053], ["Sm", 0.1317, 0.233, 0.9173], ["Sm", 0.1202, 0.8189, 0.7254], ["O", 0.1742, 0.9004, 0.1595], ["O", 0.6326, 0.7079, 0.8199], ["Sc", 0.354, 0.365, 0.0656], ["O", 0.9291, 0.9008, 0.341], ["O", 0.5959, 0.1548, 0.5109], ["O", 0.3296, 0.4486, 0.7114], ["O", 0.4051, 0.4749, 0.9321], ["O", 0.0968, 0.2529, 0.505], ["Sc", 0.8109, 0.8485, 0.2147], ["O", 0.9674, 0.131, 0.9476], ["O", 0.3126, 0.7124, 0.6851], ["O", 0.6989, 0.9924, 0.8371], ["O", 0.6641, 0.5019, 0.4988], ["Sm", 0.6505, 0.3324, 0.1169], ["O", 0.5124, 0.1668, 0.7704], ["Sm", 0.8891, 0.0633, 0.7831], ["O", 0.1771, 0.0069, 0.7125], ["Sc", 0.6933, 0.1444, 0.3389], ["O", 0.7645, 0.4712, 0.2278], ["Sm", 0.773, 0.6072, 0.377], ["O", 0.4977, 0.4565, 0.152], ["Sm", 0.5376, 0.6114, 0.0089], ["Sc", 0.7216, 0.3403, 0.8331], ["O", 0.9542, 0.0806, 0.5961], ["O", 0.4655, 0.9885, 0.3553], ["O", 0.8982, 0.6869, 0.2008], ["O", 0.0876, 0.6095, 0.7164], ["O", 0.7069, 0.9457, 0.5608], ["Sm", 0.5438, 0.0824, 0.9495], ["O", 0.1633, 0.7787, 0.9104], ["Sm", 0.9861, 0.5017, 0.8424], ["Sm", 0.8854, 0.8815, 0.5397], ["Sm", 0.5553, 0.859, 0.4873], ["O", 0.1627, 0.6308, 0.1088], ["O", 0.4068, 0.7116, 0.9056], ["Sc", 0.177, 0.3438, 0.3665], ["O", 0.5924, 0.408, 0.7249], ["O", 0.9418, 0.4487, 0.0344], ["O", 0.4309, 0.9974, 0.0984], ["O", 0.4578, 0.3567, 0.4969], ["Sc", 0.1008, 0.4649, 0.1178], ["Sc", 0.4437, 0.4056, 0.3176], ["Sm", 0.0382, 0.7754, 0.0594], ["O", 0.1855, 0.0207, 0.3813], ["O", 0.1685, 0.6932, 0.359], ["Sc", 0.4281, 0.1579, 0.4464], ["O", 0.3244, 0.2413, 0.3219], ["O", 0.5381, 0.6999, 0.5991], ["Sc", 0.4393, 0.3377, 0.8123], ["O", 0.8334, 0.4472, 0.7354], ["O", 0.6778, 0.7489, 0.0771], ["O", 0.7891, 0.27, 0.442], ["O", 0.208, 0.466, 0.502], ["O", 0.2688, 0.4466, 0.2227], ["Sm", 0.5443, 0.8752, 0.2024], ["Sm", 0.3939, 0.5603, 0.5586], ["Sm", 0.774, 0.815, 0.9011], ["O", 0.4177, 0.5781, 0.3682], ["O", 0.4745, 0.9546, 0.6393], ["O", 0.4072, 0.9512, 0.8622], ["O", 0.242, 0.2124, 0.076], ["Sc", 0.8363, 0.1, 0.073], ["Sm", 0.3182, 0.8506, 0.0104], ["Sc", 0.4662, 0.7928, 0.7527], ["Sm", 0.2661, 0.5895, 0.8447], ["O", 0.0487, 0.3436, 0.2466], ["O", 0.7006, 0.0073, 0.1921], ["O", 0.9203, 0.8728, 0.7541], ["O", 0.8827, 0.9138, 0.0552], ["O", 0.4149, 0.7346, 0.1483], ["O", 0.8084, 0.2177, 0.2075], ["O", 0.7658, 0.2105, 0.7049], ["O", 0.4873, 0.2647, 0.9937], ["O", 0.0775, 0.8302, 0.5312], ["Sc", 0.2153, 0.3248, 0.6424], ["Sc", 0.6294, 0.0668, 0.6701], ["Sc", 0.1316, 0.074, 0.5438], ["Sm", 0.0629, 0.6098, 0.5129], ["O", 0.9053, 0.6675, 0.9379], ["O", 0.6913, 0.4729, 0.9742], ["O", 0.8455, 0.6853, 0.5473], ["O", 0.2862, 0.2305, 0.8001], ["O", 0.0579, 0.3242, 0.7424], ["O", 0.5682, 0.2551, 0.2879], ["Sc", 0.2929, 0.6333, 0.2461], ["Sc", 0.1082, 0.8648, 0.3438], ["O", 0.9369, 0.4741, 0.4396], ["Sc", 0.3485, 0.0665, 0.7296], ["Sm", 0.9203, 0.2943, 0.5905], ["Sm", 0.2822, 0.0741, 0.2109], ["Sm", 0.7032, 0.597, 0.6681], ["O", 0.6747, 0.785, 0.3367], ["O", 0.7207, 0.2023, 0.9743], ["O", 0.1671, 0.4284, 0.9531], ["O", 0.3019, 0.161, 0.5737]]}, "structure_after_r2scan": {"lattice_angstrom": [[11.493, 0.081, 0.318], [0.081, 11.093, 0.081], [0.318, 0.081, 11.381]], "sites_fractional": [["Sc", 0.6257, 0.336, 0.55], ["Sc", 0.8145, 0.578, 0.0853], ["Sc", 0.8863, 0.3534, 0.2933], ["Sm", 0.1405, 0.2204, 0.9215], ["Sm", 0.1197, 0.8221, 0.7272], ["O", 0.173, 0.8999, 0.1683], ["O", 0.6256, 0.7142, 0.8244], ["Sc", 0.369, 0.3562, 0.0708], ["O", 0.9329, 0.8964, 0.3413], ["O", 0.5933, 0.1585, 0.5074], ["O", 0.3265, 0.4478, 0.711], ["O", 0.391, 0.4666, 0.9354], ["O", 0.1058, 0.2558, 0.5071], ["Sc", 0.8113, 0.8576, 0.2301], ["O", 0.9723, 0.1235, 0.9558], ["O", 0.3108, 0.7198, 0.6876], ["O", 0.6958, 0.9931, 0.8209], ["O", 0.6654, 0.5025, 0.5055], ["Sm", 0.6592, 0.3284, 0.1163], ["O", 0.5108, 0.1695, 0.7604], ["Sm", 0.8852, 0.0782, 0.7894], ["O", 0.1834, 0.0126, 0.7097], ["Sc", 0.6961, 0.1468, 0.3435], ["O", 0.7606, 0.4689, 0.2316], ["Sm", 0.7816, 0.6069, 0.3806], ["O", 0.4987, 0.4499, 0.1493], ["Sm", 0.5347, 0.6075, 0.0007], ["Sc", 0.7093, 0.337, 0.8283], ["O", 0.9603, 0.085, 0.5982], ["O", 0.4543, 0.9957, 0.3544], ["O", 0.8869, 0.6891, 0.2028], ["O", 0.0825, 0.6048, 0.7239], ["O", 0.7073, 0.9586, 0.5373], ["Sm", 0.5428, 0.0794, 0.9388], ["O", 0.1579, 0.7873, 0.9136], ["Sm", 0.9758, 0.4896, 0.8525], ["Sm", 0.8873, 0.8894, 0.5474], ["Sm", 0.553, 0.8667, 0.4828], ["O", 0.1706, 0.6254, 0.0973], ["O", 0.4007, 0.7073, 0.901], ["Sc", 0.1763, 0.3497, 0.3671], ["O", 0.5877, 0.4115, 0.7261], ["O", 0.9436, 0.4582, 0.063], ["O", 0.4389, 0.9903, 0.0964], ["O", 0.4645, 0.3634, 0.4917], ["Sc", 0.1058, 0.4587, 0.1162], ["Sc", 0.4409, 0.4081, 0.3161], ["Sm", 0.0341, 0.7752, 0.0697], ["O", 0.1813, 0.0189, 0.3873], ["O", 0.1576, 0.6887, 0.3479], ["Sc", 0.4344, 0.1692, 0.4426], ["O", 0.3272, 0.2499, 0.3258], ["O", 0.5377, 0.7036, 0.6039], ["Sc", 0.4342, 0.339, 0.8073], ["O", 0.83, 0.4383, 0.7369], ["O", 0.6721, 0.7399, 0.0767], ["O", 0.7903, 0.2709, 0.4344], ["O", 0.2099, 0.4651, 0.5049], ["O", 0.2693, 0.4466, 0.2197], ["Sm", 0.5463, 0.8612, 0.1989], ["Sm", 0.3956, 0.5642, 0.5573], ["Sm", 0.7732, 0.8146, 0.9028], ["O", 0.408, 0.5814, 0.3608], ["O", 0.4835, 0.9565, 0.6451], ["O", 0.3992, 0.9552, 0.8595], ["O", 0.2602, 0.2107, 0.0746], ["Sc", 0.8391, 0.0973, 0.0757], ["Sm", 0.3136, 0.8506, 0.0122], ["Sc", 0.4611, 0.7935, 0.7521], ["Sm", 0.2534, 0.5883, 0.852], ["O", 0.0569, 0.3361, 0.2487], ["O", 0.7039, 0.0088, 0.2099], ["O", 0.9183, 0.8802, 0.7562], ["O", 0.8717, 0.9131, 0.0599], ["O", 0.4125, 0.728, 0.1424], ["O", 0.8129, 0.2173, 0.2051], ["O", 0.7546, 0.2136, 0.6949], ["O", 0.5062, 0.2722, 0.9791], ["O", 0.078, 0.8253, 0.53], ["Sc", 0.2141, 0.325, 0.6428], ["Sc", 0.6323, 0.0686, 0.6628], ["Sc", 0.1382, 0.0796, 0.5469], ["Sm", 0.0604, 0.609, 0.5172], ["O", 0.9047, 0.6677, 0.9445], ["O", 0.7035, 0.4717, 0.9696], ["O", 0.8478, 0.6847, 0.5532], ["O", 0.291, 0.2302, 0.7942], ["O", 0.0571, 0.311, 0.7428], ["O", 0.5678, 0.2523, 0.291], ["Sc", 0.2869, 0.6296, 0.2391], ["Sc", 0.1071, 0.8655, 0.347], ["O", 0.9417, 0.468, 0.4331], ["Sc", 0.3522, 0.0691, 0.7228], ["Sm", 0.9195, 0.3002, 0.5821], ["Sm", 0.293, 0.072, 0.2227], ["Sm", 0.701, 0.597, 0.6742], ["O", 0.6771, 0.7819, 0.3366], ["O", 0.7339, 0.1919, 0.9655], ["O", 0.1479, 0.4214, 0.947], ["O", 0.3069, 0.164, 0.5699]]}, "run_times": ["r²SCAN and HSE06 on the channel's crystal in our DFT code (4 atoms): 11 s on 16 vCPUs (Intel Xeon).", "melt, quench and vibrations of the glass with PET-MAD, 6 runs (100 atoms): 1,790 to 2,285 s each on 4 vCPUs (AMD EPYC).", "r²SCAN relaxation of the glass in our DFT code, 6 runs (100 atoms): 127 to 867 s each on 16 vCPUs (AMD EPYC, Intel Xeon).", "levels of the glass in our DFT code, once with HSE06 and twice with dielectric-dependent PBE0, 6 runs (100 atoms): 235 to 692 s each on 16 vCPUs (AMD EPYC, Intel Xeon).", "melt and quench of the insulator on the channel with PET-MAD, 10 runs (282 atoms): 685 to 1,820 s each on 16 vCPUs (AMD EPYC, Intel Xeon).", "r²SCAN relaxation of the stack in our DFT code, 10 runs (372 atoms): 380 to 919 s each on 16 vCPUs (AMD EPYC, Intel Xeon)."]}